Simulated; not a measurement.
{"formula": "C14H11LiO4", "space_group": "P-1", "property": "band gap", "method": {"name": "HSE06, without phonons or spin–orbit coupling, but for the values that name the coupling", "program": "dft"}, "notes": ["HSE06's band edges were sought on its k-mesh, at points where the ground state's bands lie at or near their edges, and where its own levels pointed to a narrower gap. So a place that symmetry doesn't fix is usually taken from those bands, and is only rough.", "Coordinates of k are in the reciprocal axes of the conventional cell."], "values": {"band_gap_eV": 4.44, "gap_type": "indirect", "valence_top_at": "near k = (−0.5, 0.27, 0.35)", "conduction_bottom_at": "zone-boundary point k = (0.5, 0, 0)", "least_direct_gap_eV": 4.47, "least_direct_gap_at": "zone-boundary point k = (0.5, 0, 0)", "band_gap_with_spin_orbit_eV": 4.44}, "structure": {"cell": {"a": 5.359, "b": 8.265, "c": 13.14, "alpha": 95.68, "beta": 94.6, "gamma": 95.04}, "sites": [["Li", "2i", 0.2034, 0.0586, 0.0614], ["H", "2i", 0.0467, 0.1635, 0.6307], ["H", "2i", 0.0278, 0.444, 0.9216], ["H", "2i", 0.079, 0.2206, 0.2246], ["H", "2i", 0.1387, 0.3697, 0.3989], ["H", "2i", 0.1622, 0.7743, 0.2094], ["H", "2i", 0.185, 0.6673, 0.4798], ["H", "2i", 0.3712, -0.0054, 0.2929], ["H", "2i", 0.3631, 0.4583, 0.2624], ["H", "2i", 0.4161, 0.7665, 0.0404], ["H", "2i", 0.444, 0.3235, 0.6035], ["H", "2i", 0.4291, 0.1423, 0.4672], ["C", "2i", 0.0118, 0.2948, 0.7778], ["C", "2i", 0.0292, 0.7131, 0.6241], ["C", "2i", 0.0615, 0.7977, 0.7218], ["C", "2i", 0.1288, 0.2608, 0.6884], ["C", "2i", 0.1194, 0.4173, 0.8523], ["C", "2i", 0.2119, 0.7338, 0.5559], ["C", "2i", 0.278, 0.9035, 0.7519], ["C", "2i", 0.3164, 0.9948, 0.857], ["C", "2i", 0.3533, 0.3498, 0.6732], ["C", "2i", 0.3451, 0.5057, 0.8374], ["C", "2i", 0.4277, 0.8398, 0.5855], ["C", "2i", 0.4618, 0.4717, 0.7476], ["C", "2i", 0.461, 0.9234, 0.6832], ["C", "2i", 0.4616, 0.6394, 0.9138], ["O", "2i", 0.1379, 0.9928, 0.9135], ["O", "2i", 0.3388, 0.6643, 0.9958], ["O", "2i", 0.344, 0.2774, 0.0992], ["O", "2i", 0.4673, 0.931, 0.115]], "relaxed_in": "r²SCAN+rVV10", "starting_structure": "a measured one from the Crystallography Open Database"}, "ground_state": {"method": "r²SCAN+rVV10", "program": "dft", "energy_above_hull_meV_per_atom": 153, "band_gap_eV": 3.69, "magnetic_order": "none"}, "notes_on_the_results": {"notes": ["At their nearest, the two edges' k-points lie 0.28 Å⁻¹ apart.", "Spin–orbit coupling doesn't change the gap in r²SCAN on this structure, and so is taken not to change HSE06's.", "The remaining notes are on the crystal's structure and ground state.", "Its volume ends 5% smaller than in the measured structure from which it began. The calculation leaves out thermal and zero-point expansion."], "on_the_method": {"known_error": "In our tests on crystals other than halides to which it gave 4 to 6 eV, HSE06 missed 14 measured band gaps by 0.4 eV on average, nearly always too narrow, and 28 edges of absorption by as much, either way."}}, "run_times": {"this_property": ["HSE06 single point with band energies (60 atoms, 12 k-points, bands at 7 k-points): 65 s on 16 vCPUs (AMD EPYC).", "r²SCAN single point, 2 runs (60 atoms): 10 s (18 k-points) and 20 s (80 k-points) on 16 vCPUs (AMD EPYC).", "r²SCAN single point with band energies, 3 runs (60 atoms, 18 k-points): from 10 s (bands at 15 k-points) to 23 s (bands at 88 k-points) on 16 vCPUs (AMD EPYC), summing to 52 s.", "r²SCAN+SOC single point with band energies (60 atoms, 18 k-points, with a search for the band edges over many further k-points): 31 s on 16 vCPUs (AMD EPYC).", "Together these used 47 vCPU-minutes.", "Of these, the runs added for a study of the band edges with spin–orbit coupling (methods run: r²SCAN, r²SCAN+SOC) used 30 vCPU-minutes.", "A calculation may also rest on runs that weren't added for it."]}}